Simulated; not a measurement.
{"formula": "Fe5As4", "space_group": "I4/m", "property": "magnetic ground state among collinear orders", "method": {"name": "r²SCAN", "program": "dft", "known_error": "On metals of V to Ni other than oxides and halides in our tests, it told rightly whether a magnet has a net moment or is an antiferromagnet in 82 of 96, made strong magnets' net moments 14% too large on average, and gave moments to 13 of 22 that have no magnetic order. Its competing phases and elements may have used any of our builds. Put on one zero, their energies agreed within 0.13 meV per atom in nine of ten, but about one magnetic run in fifty ended in another state."}, "notes": ["The moments are spins alone, and a site's is that within a sphere whose radius is about 0.4 of its atom's shortest bond.", "A label such as Fe1 counts that element's sites, in the structure's order.", "The polarisation is averaged over about 0.1 eV.", "Moments that are too large can reverse the polarisation's sign, as they do in iron.", "r²SCAN puts the magnetic metals Cr, Fe and Co too low in energy beside many of their compounds, so one that has been made can seem unstable, most of all where that element is among its competing phases.", "In our tests r²SCAN made most magnetic metals' net moments too large, a few by over half. A weak moment can be several times too large, and even a large one may not be real."], "caution": "Some of these results are doubtful; see the notes after them.", "structure": {"cell": {"a": 9.161, "c": 3.143}, "sites": [["Fe", "2a", 0, 0, 0], ["Fe", "8h", 0.3033, 0.3846, 0], ["As", "8h", 0.0657, 0.2776, 0]], "relaxed_in": "r²SCAN", "starting_structure": "a calculated one from the Alexandria database"}, "values": {"magnetic_order": "ferromagnetic", "kind_of_order_is_decided_in_this_method": true, "net_moment_μB_per_formula_unit": 11.33, "magnetisation_T": 1.0, "site_moments_μB": {"Fe1": 2.98, "Fe2": 2.24, "As": -0.06}, "spin_polarisation_at_fermi_level_percent": 12, "list_of_orders": [{"order": "parallel spins", "energy_meV_per_magnetic_atom": 0}, {"order": "spins opposed in none of the Fe1–Fe2 pairs at 2.61 Å and half of the Fe2–Fe2 pairs at 3.08 Å", "energy_meV_per_magnetic_atom": 16.7}, {"order": "spins opposed in none of the Fe1–Fe2 pairs at 2.61 Å and all of the Fe2–Fe2 pairs at 3.08 Å", "energy_meV_per_magnetic_atom": 17.0}, {"order": "spins opposed in all of the Fe1–Fe2 pairs at 2.61 Å and none of the Fe2–Fe2 pairs at 3.08 Å", "energy_meV_per_magnetic_atom": 260}]}, "ground_state": {"method": "r²SCAN", "program": "dft", "energy_above_hull_meV_per_atom": 6}, "notes_on_the_results": {"notes": ["By their coarse meshes of k-points, the list's energies can be several meV off.", "The crystal's relaxation moved far from the starting structure.", "This is the lowest state found from 22 collinear starts. The list's distances and energies, per Fe, are from rougher runs with fewer k-points, on the structure relaxed from parallel spins. With the two compared states relaxed and with the full k-points, the best other state (spins opposed in none of the Fe1–Fe2 pairs at 2.61 Å and all of Fe2–Fe2 at 3.08 Å) lies 6.3 meV per Fe higher. The list leaves out further states, from +105 up."]}}